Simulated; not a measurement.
{"property": "hyperfine couplings of a paramagnetic defect, as ESR and ENDOR would see them", "host": "α-quartz SiO₂", "formula": "SiO2", "defect": "C on a site of O next to an interstitial Li", "symbol": "C_O–Li_i", "charge": 0, "spin_S": "1/2", "method": "Every coupling is calculated by DFT, and not measured, in the plane-wave PAW program VASP 6.6.1 (a patched build), with the tensors as in Szász, Hornos, Marsman and Gali (Phys. Rev. B 88, 075202). Each is under its method's name: the screened hybrid HSE06; DD-PBE0, an unscreened hybrid with a share of 1/ε∞ = 0.417 of exact exchange (with ε∞ from r²SCAN in our DFT code); the meta-GGA r²SCAN; or the GGA PBEsol. With less exact exchange a trapped carrier tends to spread further. The cell has 144 sites, on r²SCAN's lattice from our DFT code, with the Γ point alone, a cutoff of 435 eV and the PAW files C, Li_sv_GW, O and Si_GW. The starting structure and the spin came from an earlier search over sites, shapes and spins, in r²SCAN and HSE06 in our DFT code. HSE06 relaxed it at that spin, aiming at forces under 0.05 eV/Å. Each method was then made self-consistent at that one structure and spin, from HSE06's orbitals. The contact term includes VASP's perturbative term for the core's polarisation at C and O, which VASP finds with a GGA's potential in every method. It leaves out the frozen core's polarisation at Si. The calculation is scalar-relativistic, with no spin–orbit coupling, and so has no g shift and no orbital term. It has no vibrations either. Nuclear spins, moments and abundances are from EasySpin's table, after Stone (IAEA INDC(NDS)-0658 and 0650).", "lab_check": "For nuclei other than transition-metal guests' own, the method passed its check against 73 measured couplings of 45 centres: HSE06's median error in a coupling's size was 7%, with 65 within 30%. DD-PBE0's was 7%, r²SCAN's 10% and PBEsol's 19%. HSE06's median error in 16 measured quadrupole couplings' sizes was 8%, and 58 of 71 centres had the point group of their source's model. Signs weren't checked, and many of the measured values were read from abstracts or from others' tables. Another 8 measured centres have no finished calculation.", "known_error": "In tests in HSE06 on a few centres, the largest coupling of the atom with the most spin changed by up to 7% in a cell twice as large (5 centres, in SiC, AlN, Si₃N₄ and HfO₂), by up to 3% with a higher cutoff and finer grids (9 centres), and by under 1% when relaxed further (10). In the first two of those tests, weaker couplings changed by up to 11% and 6%. All of those were at the Γ point. For five more centres in smaller cells of InGaZnO₄, In₂O₃ and ZnO, three of them at a mean-value point, the higher cutoff and finer grids changed none by over 4%. In narrower gaps the spin reaches further, and the errors are larger: for Se⁺ in Si, in PBEsol, 512 sites on a mesh changed the nearest Si's coupling by about 20%, and a weaker one by over a factor of two. Each PAW file was tested on a few small radicals or free ions, against all-electron X2C in PySCF in the same functional, with the coupling's operator by our own code. Each isotope below has VASP's error in a for the worst test with s-like spin, and for the worst with pure p or d spin, whose a comes from polarisation alone, where there was such a test. Those errors are percentages of the all-electron HSE06 value, and a positive one lies on the side away from zero. With p or d spin, much of r²SCAN's and PBEsol's difference from HSE06 in a is this error in the core's treatment, so b and the atoms' spins compare the functionals more fairly. The field gradients weren't tested in that way. Quadrupole couplings of B, Zn, Ga, Ge and In may be somewhat off. Searching 61 defects again, with three times the random moves, found a lower state at 7 of their 183 stable charges (4%).", "definitions": "Couplings are for H = S·A·I, with the state's whole spin S, and include the sign of the isotope's magnetic moment. The isotropic part a is the contact term. The axial part b is half of the dipolar principal value of largest size, so an axial tensor has a + 2b along its axis and a − b across it. At g = 2, 28.0 MHz splits a line by 1 mT. Vzz is the electric field gradient's principal value of largest size, and η is |Vxx − Vyy|/|Vzz|. In the methods other than HSE06, b and Vzz are from the principal values whose axes lie nearest to HSE06's. An atom's spin is the net spin, in electrons, of all the space that is nearer to it than to any other atom, so a vacancy's is shared among its neighbours. The parts by angular momentum are those within its PAW sphere, which misses much of a diffuse orbital and can take in some of a neighbour's. Places are in Å from the defect's middle. They and the axes are in the Cartesian frame of the primitive cell below. A small v is a vacancy.", "notes": ["The quadrupole coupling of Li may be somewhat too large. "], "structure_in_HSE06": {"in_words": "One Si lies between the sites, with 3 O at 1.60 to 1.66 Å and 1 C at 1.86 Å. One Li lies between the sites, with 4 O at 1.74 to 2.16 Å. One C lies 0.43 Å from a 2-fold site of O, with 3 Si at 1.83 to 1.86 Å. A 4-fold site of Si is empty, 1.32 Å from the Si, 2.17 Å from the Li and 3.18 Å from the C. A host's atom between the sites, with an empty site beside it, has sometimes just swung aside, with its bonds whole.", "atoms_as_element_x_y_z_spin": ["Si -0.68 -0.06 0.12 0.01", "Li 2.25 0.50 -0.73 0.00", "C -1.65 -1.02 1.38 0.82", "O -1.04 -0.67 -1.31 0.02", "O -1.00 1.51 0.15 0.02", "O 0.92 -0.28 0.51 0.00", "O 1.17 1.12 -1.96 0.00", "Si -0.83 -1.73 2.85 0.02", "Si -3.38 -1.41 0.95 0.01", "O 4.00 -0.53 -1.39 0.00", "O 3.97 1.63 -0.10 0.00"]}, "spin_on_all_atoms_by_element": {"HSE06": {"C": 0.82, "Li": 0.0, "O": 0.13, "Si": 0.05}, "DD-PBE0": {"C": 0.84, "Li": 0.0, "O": 0.12, "Si": 0.04}, "r²SCAN": {"C": 0.82, "Li": 0.0, "O": 0.15, "Si": 0.04}, "PBEsol": {"C": 0.77, "Li": 0.0, "O": 0.17, "Si": 0.05}}, "isotopes": {"¹³C": {"I": "1/2", "γ/2π_MHz/T": 10.708, "natural_abundance_percent": 1.07, "tests_on_radicals": {"with s-like spin": {"all_electron_a_in_HSE06_MHz": 288, "VASP's_error_percent": {"HSE06": 1, "r²SCAN": 9, "PBEsol": 5}}, "with pure p spin": {"all_electron_a_in_HSE06_MHz": 83.2, "VASP's_error_percent": {"HSE06": 5, "r²SCAN": 40, "PBEsol": 19}}, "VASP's_error_in_b_in_HSE06_percent": 3}}, "²⁹Si": {"I": "1/2", "γ/2π_MHz/T": -8.465, "natural_abundance_percent": 4.6832, "tests_on_radicals": {"with s-like spin": {"all_electron_a_in_HSE06_MHz": -416, "VASP's_error_percent": {"HSE06": 1, "r²SCAN": -5, "PBEsol": 2}}, "with pure p spin": {"all_electron_a_in_HSE06_MHz": -145, "VASP's_error_percent": {"HSE06": 3, "r²SCAN": -15, "PBEsol": 8}}, "VASP's_error_in_b_in_HSE06_percent": -1}}, "⁷Li": {"I": "3/2", "γ/2π_MHz/T": 16.548, "Q_barn": -0.04, "natural_abundance_percent": 92.41, "tests_on_radicals": {"with s-like spin": {"all_electron_a_in_HSE06_MHz": 385, "VASP's_error_percent": {"HSE06": -5, "r²SCAN": -7, "PBEsol": -4}}}}, "¹⁷O": {"I": "5/2", "γ/2π_MHz/T": -5.774, "Q_barn": -0.0256, "natural_abundance_percent": 0.038, "tests_on_radicals": {"with s-like spin": {"all_electron_a_in_HSE06_MHz": -275, "VASP's_error_percent": {"HSE06": 3, "r²SCAN": 15, "PBEsol": 6}}, "with pure p spin": {"all_electron_a_in_HSE06_MHz": -58.8, "VASP's_error_percent": {"HSE06": 5, "r²SCAN": 69, "PBEsol": 19}}, "VASP's_error_in_b_in_HSE06_percent": 2}}}, "about_the_shells": "No symmetry was imposed on the runs. The approximate point group has those of the crystal's operations that keep the nearby atoms within 0.07 Å (0.2 Å in a flexible network, if its bonds match), and the main spins and their couplings within 15%, in HSE06 or on a mesh if one was run. Spins and tensors are averaged over it, since the supercell and its k-point often have less symmetry than the defect. Where they split like nuclei by more than that, the group found is too low. A shell is the nuclei of one element that lie about as far from the defect's middle and whose principal values match within about 5% of the largest, by symmetry or by chance. Its values are their mean, and its place, neighbours and axis are those of one of them. Only the defect's own atoms, those with the most spin and the most strongly coupled are given, and none that lies nearly as close to the defect's image in the next cell. The values are for one frozen structure, whose spin can be gathered on fewer atoms than ESR finds. A real centre that hops or tunnels between like distortions shows their average, and one on another of the host's sites may differ.", "approximate_point_group": "C1", "shells": [{"nucleus": "¹³C", "count": 1, "role": "the defect's own and the one with the most spin in HSE06", "place_Å": "-1.65 -1.02 1.38", "neighbours": "3 Si at 1.83 to 1.86 Å", "spin_on_each_atom": {"HSE06": 0.822, "DD-PBE0": 0.839, "r²SCAN": 0.816, "PBEsol": 0.773}, "spin_in_its_sphere_in_HSE06": {"s": 0.023, "p": 0.383}, "isotropic_a_MHz": {"HSE06": 62.9, "DD-PBE0": 70.3, "r²SCAN": 117, "PBEsol": 51.1}, "core's_part_of_a_in_HSE06_MHz": -78.6, "axial_b_MHz": {"HSE06": 69.2, "DD-PBE0": 69.5, "r²SCAN": 70.0, "PBEsol": 65.2}, "principal_values_in_HSE06_MHz": [201, -6.47, -6.29], "axis_of_b_in_HSE06": "-0.25 0.82 0.51"}, {"nucleus": "²⁹Si", "count": 1, "role": "the defect's own", "place_Å": "-0.68 -0.06 0.12", "from_the_nearest_atom_with_the_most_spin_Å": 1.86, "neighbours": "3 O at 1.60 to 1.66 Å and 1 C at 1.86 Å", "spin_on_each_atom": {"HSE06": 0.014, "DD-PBE0": 0.013, "r²SCAN": 0.01, "PBEsol": 0.015}, "spin_in_its_sphere_in_HSE06": {"s": -0.005, "p": -0.005, "d": 0.007}, "isotropic_a_MHz": {"HSE06": 42.5, "DD-PBE0": 46.0, "r²SCAN": 43.9, "PBEsol": 37.5}, "axial_b_MHz": {"HSE06": -1.24, "DD-PBE0": -1.3, "r²SCAN": -1.24, "PBEsol": -1.15}, "principal_values_in_HSE06_MHz": [44.6, 42.8, 40.0], "axis_of_b_in_HSE06": "-0.13 0.95 0.28"}, {"nucleus": "⁷Li", "count": 1, "role": "the defect's own", "place_Å": "2.25 0.50 -0.73", "from_the_nearest_atom_with_the_most_spin_Å": 4.69, "neighbours": "4 O at 1.74 to 2.16 Å", "spin_on_each_atom": {"HSE06": 0.0, "DD-PBE0": 0.0, "r²SCAN": 0.0, "PBEsol": 0.0}, "isotropic_a_MHz": {"HSE06": -0.06, "DD-PBE0": -0.07, "PBEsol": 0.0}, "axial_b_MHz": {"HSE06": 0.27, "DD-PBE0": 0.27, "r²SCAN": 0.26, "PBEsol": 0.26}, "principal_values_in_HSE06_MHz": [0.48, -0.33, -0.31], "axis_of_b_in_HSE06": "0.83 0.31 -0.46", "quadrupole_coupling_eQVzz/h_MHz": {"HSE06": 0.29, "DD-PBE0": 0.3, "r²SCAN": 0.28, "PBEsol": 0.29}, "η_in_HSE06": 0.58}, {"nucleus": "²⁹Si", "count": 1, "place_Å": "-3.38 -1.41 0.95", "from_the_nearest_atom_with_the_most_spin_Å": 1.83, "neighbours": "3 O at 1.61 to 1.62 Å and 1 C at 1.83 Å", "spin_on_each_atom": {"HSE06": 0.014, "DD-PBE0": 0.014, "r²SCAN": 0.011, "PBEsol": 0.016}, "spin_in_its_sphere_in_HSE06": {"s": -0.005, "p": -0.005, "d": 0.007}, "isotropic_a_MHz": {"HSE06": 45.1, "DD-PBE0": 48.8, "r²SCAN": 46.7, "PBEsol": 39.8}, "axial_b_MHz": {"HSE06": -1.25, "DD-PBE0": -1.31, "r²SCAN": -1.26, "PBEsol": -1.19}, "principal_values_in_HSE06_MHz": [47.0, 45.8, 42.6], "axis_of_b_in_HSE06": "-0.40 0.81 0.43"}, {"nucleus": "²⁹Si", "count": 1, "place_Å": "-0.83 -1.73 2.85", "from_the_nearest_atom_with_the_most_spin_Å": 1.83, "neighbours": "3 O at 1.61 to 1.63 Å and 1 C at 1.83 Å", "spin_on_each_atom": {"HSE06": 0.017, "DD-PBE0": 0.016, "r²SCAN": 0.013, "PBEsol": 0.018}, "spin_in_its_sphere_in_HSE06": {"s": -0.005, "p": -0.004, "d": 0.007}, "isotropic_a_MHz": {"HSE06": 43.4, "DD-PBE0": 47.2, "r²SCAN": 44.9, "PBEsol": 38.2}, "axial_b_MHz": {"HSE06": -1.51, "DD-PBE0": -1.57, "r²SCAN": -1.52, "PBEsol": -1.42}, "principal_values_in_HSE06_MHz": [45.6, 44.3, 40.4], "axis_of_b_in_HSE06": "-0.09 0.79 0.60"}, {"nucleus": "¹⁷O", "count": 1, "place_Å": "-0.79 -0.63 4.03", "from_the_nearest_atom_with_the_most_spin_Å": 2.81, "neighbours": "2 Si at 1.61 to 1.62 Å", "spin_on_each_atom": {"HSE06": 0.023, "DD-PBE0": 0.02, "r²SCAN": 0.026, "PBEsol": 0.03}, "spin_in_its_sphere_in_HSE06": {"s": 0.001, "p": 0.017}, "isotropic_a_MHz": {"HSE06": -9.82, "DD-PBE0": -10.3, "r²SCAN": -11.3, "PBEsol": -8.86}, "core's_part_of_a_in_HSE06_MHz": 2.81, "axial_b_MHz": {"HSE06": -3.82, "DD-PBE0": -3.43, "r²SCAN": -4.48, "PBEsol": -4.83}, "principal_values_in_HSE06_MHz": [-17.5, -6.03, -5.97], "axis_of_b_in_HSE06": "0.45 -0.30 0.84", "quadrupole_coupling_eQVzz/h_MHz": {"HSE06": -5.21, "DD-PBE0": -5.33, "r²SCAN": -4.93, "PBEsol": -4.88}, "η_in_HSE06": 0.18}, {"nucleus": "¹⁷O", "count": 1, "place_Å": "-3.37 -2.61 -0.15", "from_the_nearest_atom_with_the_most_spin_Å": 2.8, "neighbours": "2 Si at 1.61 to 1.62 Å", "spin_on_each_atom": {"HSE06": 0.027, "DD-PBE0": 0.024, "r²SCAN": 0.03, "PBEsol": 0.034}, "spin_in_its_sphere_in_HSE06": {"s": 0.001, "p": 0.022}, "isotropic_a_MHz": {"HSE06": -3.6, "DD-PBE0": -4.62, "r²SCAN": -4.53, "PBEsol": -2.04}, "core's_part_of_a_in_HSE06_MHz": 3.83, "axial_b_MHz": {"HSE06": -4.89, "DD-PBE0": -4.48, "r²SCAN": -5.55, "PBEsol": -5.87}, "principal_values_in_HSE06_MHz": [-13.4, 1.31, 1.26], "axis_of_b_in_HSE06": "0.83 0.34 0.44", "quadrupole_coupling_eQVzz/h_MHz": {"HSE06": -5.23, "DD-PBE0": -5.35, "r²SCAN": -4.96, "PBEsol": -4.9}, "η_in_HSE06": 0.31}, {"nucleus": "¹⁷O", "count": 1, "place_Å": "-1.04 -0.67 -1.31", "from_the_nearest_atom_with_the_most_spin_Å": 2.79, "neighbours": "2 Si at 1.60 Å", "spin_on_each_atom": {"HSE06": 0.017, "DD-PBE0": 0.015, "r²SCAN": 0.02, "PBEsol": 0.023}, "spin_in_its_sphere_in_HSE06": {"s": 0.001, "p": 0.013}, "isotropic_a_MHz": {"HSE06": -3.41, "DD-PBE0": -3.86, "r²SCAN": -3.93, "PBEsol": -2.51}, "core's_part_of_a_in_HSE06_MHz": 2.3, "axial_b_MHz": {"HSE06": -3.14, "DD-PBE0": -2.83, "r²SCAN": -3.7, "PBEsol": -3.96}, "principal_values_in_HSE06_MHz": [-9.68, -0.34, -0.21], "axis_of_b_in_HSE06": "-0.13 -0.61 0.78", "quadrupole_coupling_eQVzz/h_MHz": {"HSE06": -5.71, "DD-PBE0": -5.83, "r²SCAN": -5.43, "PBEsol": -5.36}, "η_in_HSE06": 0.24}], "agreement_between_methods": {"about": "Each is against HSE06. The overlap is 1 − Σ|s − s′|/Σ(|s| + |s′|) over all atoms, and is 1 where their spins are the same. The counts and the mean are over the shells above that have a principal value of 5 MHz or more in HSE06, and the mean is of the changes' sizes, in the principal value whose axis lies nearest to that of HSE06's largest.", "DD-PBE0": {"overlap_of_the_atoms'_spins": 0.98, "shells_with_the_same_sign_of_a": "7 of 7", "same_strongest_shell": true, "mean_change_in_the_largest_principal_value_percent": 5}, "r²SCAN": {"overlap_of_the_atoms'_spins": 0.98, "shells_with_the_same_sign_of_a": "7 of 7", "same_strongest_shell": true, "mean_change_in_the_largest_principal_value_percent": 13}, "PBEsol": {"overlap_of_the_atoms'_spins": 0.95, "shells_with_the_same_sign_of_a": "7 of 7", "same_strongest_shell": true, "mean_change_in_the_largest_principal_value_percent": 9}}, "host_crystal": {"space_group": "P3_221", "primitive_cell_Å": ["4.9192 0.0000 0.0000", "-2.4596 4.2602 0.0000", "0.0000 0.0000 5.4160"], "supercell_matrix": [[-2, 1, 0], [-2, -3, 0], [2, 1, 2]], "nearest_image_Å": 13}, "run_times": ["a rough start in PBEsol or PBEsol+U, an HSE06 relaxation, and the couplings in HSE06 and then in the three other methods, in VASP (145 atoms): 4,446 s on 16 vCPUs (Intel Xeon)."]}